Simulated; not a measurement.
{"formula": "CaZrN2", "space_group": "R-3m", "property": "Seebeck coefficient against doping and temperature", "of": {"carriers": "holes"}, "method": {"name": "Boltzmann equation at a constant relaxation time, on HSE06's bands with spin–orbit coupling, as our own script fitted them to its levels and r²SCAN's", "program": "The DFT code and BoltzTraP2 26.3.1", "known_error": "In our tests on 16 doped crystals with gaps under 1 eV in r²SCAN, it missed 66 measured coefficients by 20 μV/K in the median, and nine in ten by under 70."}, "notes": ["BoltzTraP2 interpolated the bands from 278 k-points that symmetry leaves distinct, and misses further points near the edges by about 1 meV.", "Each mass is that of one parabolic band with as many holes and the same conductivity or Seebeck coefficient.", "The values without an axis are for grains of all orientations side by side.", "While one sign of carrier conducts, the coefficient depends on how the relaxation time changes with energy, and not on its length. The second set of values has scattering in proportion to the density of states, which in doped crystals missed measurements by more, nearly always falling short, and sometimes had the wrong sign.", "Doping only moves the Fermi level in the static crystal's bands, which is crude at 10²¹ per cm³. Phonon drag and polarons are left out, and whether the crystal can be so doped or so heated isn't calculated."], "caution": "Some of these results are doubtful; see the notes after them.", "structure": {"cell": {"a": 3.31, "c": 16.788}, "sites": [["Ca", "3a", 0, 0, 0], ["Zr", "3b", 0, 0, 0.5], ["N", "6c", 0, 0, 0.2383]], "relaxed_in": "r²SCAN", "starting_structure": "a calculated one from the Materials Project"}, "values": {"net_doping_per_cm3": [1e+18, 1e+19, 1e+20, 1e+21], "seebeck_coefficient_microvolt_per_K": {"300 K": [455, 267, 112, 35], "600 K": [565, 368, 185, 73], "900 K": [631, 434, 246, 115]}, "seebeck_coefficient_with_scattering_by_density_of_states_microvolt_per_K": {"300 K": [360, 181, 68, -9], "600 K": [482, 289, 121, 0], "900 K": [545, 349, 164, 19]}, "seebeck_coefficient_by_axis_microvolt_per_K": {"a": {"300 K": [455, 268, 113, 28], "600 K": [564, 368, 184, 66], "900 K": [627, 430, 240, 108]}, "c": {"300 K": [454, 264, 108, 54], "600 K": [568, 372, 194, 95], "900 K": [648, 452, 267, 136]}}, "conductivity_over_relaxation_time_1e18_per_ohm_m_s": {"300 K": [0.052, 0.52, 5.0, 35], "600 K": [0.049, 0.49, 4.7, 34], "900 K": [0.044, 0.44, 4.2, 32]}, "conductivity_over_relaxation_time_by_axis_1e18_per_ohm_m_s": {"a": {"300 K": [0.064, 0.63, 6.2, 39], "600 K": [0.06, 0.59, 5.7, 38], "900 K": [0.053, 0.53, 5.1, 36]}, "c": {"300 K": [0.03, 0.29, 2.8, 26], "600 K": [0.027, 0.27, 2.6, 25], "900 K": [0.026, 0.26, 2.5, 24]}}, "undoped_seebeck_coefficient_microvolt_per_K": {"900 K": -289}, "undoped_seebeck_coefficient_with_scattering_by_density_of_states_microvolt_per_K": {"900 K": -294}, "undoped_seebeck_coefficient_by_axis_microvolt_per_K": {"a": {"900 K": -207}, "c": {"900 K": -496}}, "undoped_conductivity_over_relaxation_time_1e18_per_ohm_m_s": {"900 K": 0.0018}, "undoped_conductivity_over_relaxation_time_by_axis_1e18_per_ohm_m_s": {"a": {"900 K": 0.0019}, "c": {"900 K": 0.0015}}, "undoped_carriers_of_each_sign_per_cm3": {"900 K": 1.4e+16}, "fermi_level_below_the_valence_band_top_eV": {"300 K": [-0.06, 0.0, 0.1, 0.35], "600 K": [-0.19, -0.07, 0.07, 0.33], "900 K": [-0.36, -0.17, 0.02, 0.3]}, "conductivity_mass_in_electron_masses": {"300 K": [0.54, 0.55, 0.56, 0.81], "600 K": [0.58, 0.58, 0.6, 0.83], "900 K": [0.64, 0.64, 0.67, 0.88]}, "seebeck_mass_in_electron_masses": {"300 K": [0.74, 0.78, 0.89, 1.2], "600 K": [0.87, 0.88, 0.91, 1.3], "900 K": [0.97, 0.98, 1.0, 1.4]}, "highest_power_factor_over_relaxation_time_1e10_W_per_m_K2_s": {"300 K": 6.3, "600 K": 18, "900 K": 42}, "doping_at_that_power_factor_per_cm3": {"300 K": 9e+19, "600 K": 1e+21, "900 K": 1e+21}, "seebeck_coefficient_at_that_power_factor_microvolt_per_K": {"300 K": 118, "600 K": 73, "900 K": 115}, "with_a_coefficient_of_at_least_100_microvolt_per_K": {"highest_power_factor_over_relaxation_time_1e10_W_per_m_K2_s": {"600 K": 17}, "doping_at_that_power_factor_per_cm3": {"600 K": 2e+20}, "seebeck_coefficient_at_that_power_factor_microvolt_per_K": {"600 K": 134}}, "gap_of_these_bands_eV": 1.38}, "ground_state": {"method": "r²SCAN", "program": "dft", "energy_above_hull_meV_per_atom": 0, "magnetic_order": "none"}, "notes_on_the_results": {"notes": ["The bands are r²SCAN's, corrected by a fit to HSE06's own levels at 76 k-points. Near the edges the fit misses a point that is left out of it by about 1 meV, on average.", "The bands have a gap of 1.38 eV, against a gap of 0.81 eV in r²SCAN with spin–orbit coupling.", "Within 0.3 eV of their top, the valence bands have maxima at Γ (one valley) and at Γ (one valley, 0.04 eV lower).", "The undoped values hang on the gap, and the coefficient above all on the assumption that electrons and holes have the same relaxation time. At 900 K they hold only for a perfect crystal, since a real one's defects can outnumber so few carriers. At 300 and 600 K the gap is too wide for the sums to give them.", "The highest power factor is sought among the dopings of 10¹⁷ to 10²¹ per cm³ that give the coefficient the carriers' own sign, and leave the Fermi level within 0.5 eV of the gap. At 600 and 900 K it is still rising at one of those limits. At 600 K its coefficient is under 100 μV/K in size, so the carriers' own conduction of heat would leave a poor thermoelectric.", "The remaining notes are on the crystal's structure and ground state.", "At its size, the gap in r²SCAN is typically 20 to 40% too narrow, by our tests, and can be under half the real one."]}, "run_times": {"this_property": ["r²SCAN+SOC single point with band energies, 5 runs (4 atoms, 432 k-points): from 11 s (bands at 28 k-points) to 18 s (bands at 102 k-points) on 4 vCPUs, summing to 76 s.", "Gaussian-process model of a hybrid's correction to the bands, 3 runs: 1 to 2 s each on 4 vCPUs (AMD EPYC), summing to 4 s.", "HSE06+SOC single point with band energies, 2 runs (4 atoms, 196 k-points, light settings): 32 s (bands at 28 k-points) and 41 s (bands at 20 k-points) on 16 vCPUs.", "BoltzTraP2, band interpolation and Boltzmann transport (4 atoms, 4 bands, 278 irreducible k-points): 7 s on 4 vCPUs (AMD EPYC).", "BoltzTraP2, band interpolation and search for valleys (4 atoms, 4 bands, 278 irreducible k-points): 5 s on 4 vCPUs (AMD EPYC).", "Together these used 26 vCPU-minutes."]}}